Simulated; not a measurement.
{"formula": "K3Ca2MoO6", "space_group": "C2/m", "property": "magnetic ground state among collinear orders", "method": {"name": "r²SCAN+U (U = 2.7 eV on Mo)", "program": "dft", "known_error": "On oxides and halides with a U in our tests, it told rightly whether a magnet has a net moment or is an antiferromagnet in 158 of 184, missed measured ordered moments by 0.3 μB on average, and gave an order to 10 of 11 that really have none. Its competing phases and elements may have used any of our builds. Put on one zero, their energies agreed within 0.13 meV per atom in nine of ten, but about one magnetic run in fifty ended in another state."}, "notes": ["The moments are spins alone, and a site's is that within a sphere whose radius is about 0.4 of its atom's shortest bond. That holds only a third to three quarters of a 4d or 5d ion's spin.", "A label such as O2 counts that element's sites, in the structure's order.", "The gap in r²SCAN+U may be too narrow, but a U on Mo or W can also open a gap in a crystal that is really a metal.", "A U can give moments to a compound with one d electron that really has none, as it does the metal SrVO₃, and VO₂, whose ions really pair."], "caution": "Some of these results are doubtful; see the notes after them.", "values": {"magnetic_order": "antiferromagnetic", "kind_of_order_is_decided_in_this_method": true, "net_moment_μB_per_formula_unit": 0.0, "site_moments_μB": {"Mo": [0.54, -0.54], "O2": [0.03, -0.03]}, "list_of_orders": [{"order": "the ground state's order (spins opposed in none of the Mo–Mo pairs at 5.78 Å, none at 5.83 Å and all at 6.37 Å)", "energy_meV_per_magnetic_atom": -0.7}, {"order": "parallel spins", "energy_meV_per_magnetic_atom": 0}, {"order": "spins opposed in all of the Mo–Mo pairs at 5.78 Å, half at 5.83 Å and none at 6.37 Å", "energy_meV_per_magnetic_atom": 0.0}, {"order": "spins opposed in all of the Mo–Mo pairs at 5.78 Å, half at 5.83 Å and all at 6.37 Å", "energy_meV_per_magnetic_atom": 0.6}]}, "structure": {"cell": {"a": 5.783, "b": 10.116, "c": 6.369, "beta": 107.67}, "sites": [["K", "2a", 0, 0, 0], ["K", "4g", 0, 0.3301, 0], ["Ca", "4h", 0, 0.1698, 0.5], ["Mo", "2d", 0, 0.5, 0.5], ["O", "4i", 0.2813, 0, 0.6786], ["O", "8j", 0.2108, 0.3526, 0.6869]], "relaxed_in": "r²SCAN+U (U = 2.7 eV on Mo)", "starting_structure": "a calculated one from the Alexandria database"}, "ground_state": {"method": "r²SCAN+U", "program": "dft", "energy_above_hull_meV_per_atom": 32}, "notes_on_the_results": {"notes": ["By their coarse meshes of k-points, the list's energies can be several meV off.", "The lowest calculated mixture of competing phases rests on the fitted energy of Mo, with which that metal's compounds are usually off by 0.1 eV for each of its atoms, and seldom by over 0.3. Alloys and other metal-rich compounds of Mo are left out in r²SCAN+U, and one of them might lower the mixture.", "Spins are parallel out to 5.83 Å, and opposed in all of the Mo–Mo pairs at 6.37 Å and in all at 7.19 Å. The spins form alternating (001) layers, 6.1 Å apart.", "This is the lowest state found from eight collinear starts. The list's distances and energies, per Mo, are from rougher runs with fewer k-points, on the structure relaxed from parallel spins. With the full k-points, and relaxed only where that promised a gain, this state lies 0.7 meV per Mo below parallel spins. Relaxing this order promised next to no gain, so its structure is the one to which the parallel start relaxed. The list leaves out further states, from +0.8 up.", "The electrons with a U may settle in several states, and this is the lowest that a search found in this cell. A run that starts from free atoms' orbitals, with high parallel spins, ends instead in another insulating state. That lies 4 meV per atom above the lowest state that a search of the orbitals finds, with both on a starting guess that a learned potential had relaxed and DFT hadn't."]}}